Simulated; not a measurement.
{"formula": "AgNiFeF6", "space_group": "P-31c", "property": "dielectric response", "method": {"name": "r²SCAN+U (U = 2.4 eV on Ni and 2.5 eV on Fe) finite displacements for the vibrations and the Born charges, by forces and Berry phases, and HSE06 perturbation theory for the electronic permittivity, at 0 K, in its magnetic order", "program": "dft", "known_error": "In our tests of this method on magnetic insulators in which HSE06 gave a value, most of them with a U, the electronic permittivity was typically 5% from the measured one (12 crystals, whose mean errors reached 10%), and the static one typically 7% (15, many measured at room temperature, whose mean errors reached 21%)."}, "notes": ["Perturbation theory here doesn't take r²SCAN with spin, so the electronic permittivity is HSE06's, on the same structure.", "The indices and the reflectance, at normal incidence, hold well below the gap and above the vibrations, and the polarisability is by Clausius and Mossotti's relation. A single permittivity is a mean over directions, and the single index and the reflectance follow from the mean electronic permittivity. The principal indices are listed lowest first, and the birefringence is their spread.", "Tensors have x along a and y in the plane of a and b, and a Born tensor is that of the atom at its site's listed position, with a row for each direction of the field.", "The listed frequencies are harmonic, at Γ and transverse, with each degenerate set given once. Stability away from Γ wasn't calculated.", "The remaining notes are on the crystal's structure and ground state.", "In our tests on five chlorides and bromides, the gap in r²SCAN with a U was up to 1.5 eV too narrow. We have tested no fluoride, whose gap may be several eV too narrow.", "r²SCAN+U can choose the wrong magnetic order, or give one to a crystal that really has none."], "caution": "The crystal's structure or ground state is in some doubt; see the notes after the results.", "values": {"static_permittivity": 6.1, "electronic_permittivity": 2.49, "ionic_permittivity": 3.61, "refractive_index": 1.58, "principal_refractive_indices": [1.54, 1.596, 1.596], "birefringence": 0.056, "reflectance_below_the_gap": 0.05, "electronic_polarisability_Å3_per_formula_unit": 9.72, "static_permittivity_tensor": [[6.33, 0, 0], [0, 6.33, 0], [0, 0, 5.63]], "electronic_permittivity_tensor": [[2.55, 0, 0], [0, 2.55, 0], [0, 0, 2.37]], "born_charges_e": [{"site": "Ag", "mean": 1.37, "tensor": [[1.31, 0.01, 0], [-0.01, 1.31, 0], [0, 0, 1.48]]}, {"site": "Ni", "mean": 2.07, "tensor": [[2.34, 0, 0], [0, 2.34, 0], [0, 0, 1.52]]}, {"site": "Fe", "mean": 3.36, "tensor": [[3.62, 0, 0], [0, 3.62, 0], [0, 0, 2.85]]}, {"site": "F", "mean": -1.13, "tensor": [[-1.24, -0.25, 0.09], [-0.34, -1.18, -0.39], [0.03, -0.39, -0.97]]}], "infrared_active_frequencies_cm-1": [75, 83, 97, 124, 150, 191, 204, 267, 306, 360, 369, 376, 443, 468], "permittivity_that_each_adds": [0.02, 0.69, 0.74, 0.0, 0.02, 0.0, 0.41, 0.0, 0.03, 0.0, 0.08, 1.1, 0.3, 0.22], "other_optical_frequencies_cm-1": [50, 72, 104, 134, 144, 192, 194, 202, 211, 265, 297, 350, 375, 376, 428, 428, 461, 495, 496, 520], "highest_polar_longitudinal_frequency_cm-1": 546}, "structure": {"cell": {"a": 5.275, "c": 10.195}, "sites": [["Ag", "2b", 0, 0, 0], ["Ni", "2c", "1/3", "2/3", 0.25], ["Fe", "2d", "2/3", "1/3", 0.25], ["F", "12i", 0.0086, 0.3745, 0.6457]], "relaxed_in": "r²SCAN+U (U = 2.4 eV on Ni and 2.5 eV on Fe)", "starting_structure": "a calculated one from the Alexandria database"}, "ground_state": {"method": "r²SCAN+U", "program": "dft", "energy_above_hull_meV_per_atom": 34, "magnetic_order": "antiferromagnetic", "kind_of_order_is_decided_in_this_method": false}, "notes_on_the_results": {"notes": ["Of the 3.61 that the ions add to the mean permittivity, 1.10 comes from the vibration at 376 cm⁻¹ (kinetic energy 69% F, 20% Ni and 11% Fe), 0.74 from that at 97 cm⁻¹ (67% Ag and 18% F) and 0.69 from that at 83 cm⁻¹ (52% Ag and 42% F). The polar vibrations' mean frequency, weighted by what each adds and taken over inverse squares, is 133 cm⁻¹.", "The lowest optical vibration's kinetic energy is 51% F, 26% Ni and 23% Fe, and the highest one's 61% F and 31% Fe.", "The structure's symmetry forbids piezoelectricity.", "For comparison, the crystal was relaxed again and calculated wholly in PBEsol, with a U of 3.5 eV on Fe and 6.2 eV on Ni. Its volume there is 0.3% smaller. Its gap on the k-mesh is then 1.36 eV. That gives a mean electronic permittivity of 3.25 and a static one of 7.22, with the lowest vibration at 46 cm⁻¹. That relaxation, and any run in PBEsol with phonons or Berry phases, count in this record's times, but not in its values.", "The remaining notes are on the crystal's structure and ground state.", "The magnetic order is undecided, since the lowest states are too close to rank with confidence."]}, "run_times": {"this_property": ["r²SCAN+U finite-difference Γ-point phonons with their ground state (18 atoms, 75 k-points, spin-polarised): 6.7 min on 16 vCPUs (Intel Xeon).", "r²SCAN+U single point with Berry-phase polarisation (18 atoms, 108 k-points, spin-polarised): 42 s on 4 vCPUs (Intel Xeon).", "r²SCAN+U single point with Berry-phase polarisation, 9 runs (18 atoms, 108 k-points, spin-polarised): 20 s to 1.8 min each on 16 vCPUs, summing to 7.1 min.", "HSE06 single point (18 atoms, 32 k-points, spin-polarised): 69 s on 16 vCPUs (Intel Xeon).", "HSE06 DFPT permittivity and Born charges with their ground state (18 atoms, 32 k-points, further k-points of its own for the field's response, spin-polarised): 3.6 min on 32 vCPUs (Intel Xeon).", "PBEsol+U single point, 2 runs (18 atoms, spin-polarised): 16 s (48 k-points) and 26 s (196 k-points) on 4 vCPUs (AMD EPYC).", "PBEsol+U relaxation (18 atoms, 48 k-points, spin-polarised, 5 steps): 19 s on 4 vCPUs (AMD EPYC).", "PBEsol+U single point with band energies, 3 runs (18 atoms, 196 k-points, spin-polarised): from 18 s (bands at 37 k-points) to 22 s (bands at 42 k-points) on 16 vCPUs (AMD EPYC), summing to 61 s.", "PBEsol+U DFPT Γ-point phonons, permittivity and Born charges with their ground state (18 atoms, 108 k-points, further k-points of its own for the field's response, spin-polarised): 1.7 min on 16 vCPUs (AMD EPYC).", "Together these used 6.7 vCPU-hours."]}}